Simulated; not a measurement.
{"formula": "Yb5Rh4Ge10", "space_group": "P4/mbm", "property": "magnetic ground state among collinear orders", "method": {"name": "r²SCAN", "program": "dft", "known_error": "On compounds of Ce, Yb and the actinides in our tests, it told rightly whether a magnet has a net moment or is an antiferromagnet in 29 of 41, and gave moments to 30 of 43 that have no magnetic order. Its competing phases and elements may have used any of our builds. Put on one zero, their energies agreed within 0.13 meV per atom in nine of ten, but about one magnetic run in fifty ended in another state."}, "notes": ["The moments are spins alone, and a site's is that within a sphere whose radius is about 0.4 of its atom's shortest bond.", "A label such as Yb2 counts that element's sites, in the structure's order.", "The values with spin–orbit coupling rest on a further run, with no atom moved and the spins started along c. All the others leave it out.", "r²SCAN binds trivalent Yb too weakly, by about 0.6 eV for each Yb atom beyond its usual error, and divalent YbCl₂ by 0.4, in our tests against measurement. It also puts Yb's filled 4f levels too high, which narrows the gap of a compound of divalent Yb or closes it."], "caution": "Some of these results are doubtful; see the notes after them.", "values": {"magnetic_order": "antiferromagnetic", "kind_of_order_is_decided_in_this_method": false, "net_moment_μB_per_formula_unit": 0.0, "site_moments_μB": {"Yb2": [0.25, -0.25], "Yb3": [0.34, -0.34]}, "with_spin_orbit": {"sizes_of_spin_moments_μB": {"Yb": {"from": 0.0, "to": 0.2}}}, "without_it_on_the_same_k_points": {"sizes_of_spin_moments_μB": {"Yb": {"from": 0.0, "to": 0.34}}}, "list_of_orders": [{"order": "the ground state's order (spins opposed in none of the Yb3–Yb3 pairs at 4.30 Å, all at 6.38 Å and half at 6.76 Å)", "energy_meV_per_magnetic_atom": -0.3}, {"order": "spins opposed in all of the Yb3–Yb3 pairs at 4.30 Å, none at 6.38 Å and none at 6.76 Å", "energy_meV_per_magnetic_atom": -0.1}, {"order": "parallel spins on Yb3 with Yb2 opposed", "energy_meV_per_magnetic_atom": 0}, {"order": "spins opposed in all of the Yb3–Yb3 pairs at 4.30 Å, none at 6.38 Å and all at 6.76 Å", "energy_meV_per_magnetic_atom": 0.2}]}, "structure": {"cell": {"a": 12.938, "c": 4.302}, "sites": [["Yb", "2a", 0, 0, 0], ["Yb", "4h", 0.1137, 0.6137, 0.5], ["Yb", "4h", 0.3256, 0.8256, 0.5], ["Rh", "8i", 0.0207, 0.2452, 0], ["Ge", "4g", 0.4327, 0.9327, 0], ["Ge", "8i", 0.1625, 0.8, 0], ["Ge", "8j", 0.0035, 0.1578, 0.5]], "relaxed_in": "r²SCAN", "starting_structure": "a calculated one from the Materials Project"}, "ground_state": {"method": "r²SCAN", "program": "dft", "energy_above_hull_meV_per_atom": 6}, "notes_on_the_results": {"notes": ["By their coarse meshes of k-points, the list's energies can be several meV off.", "The magnetic order is undecided, since the lowest states are too close to rank with confidence. One of them has a net moment of 0.4 μB per formula unit, and the values are for another. Spins are opposed in half of the Yb2–Yb3 pairs at 3.81 Å and in all at 3.88 Å. DFT often gives a metal weak moments that the real one lacks, so this one's may not be real.", "This is the lowest state found from ten collinear starts. The list's distances and energies, per magnetic atom, are from rougher runs with fewer k-points, on the structure relaxed from parallel spins. With the full k-points, and relaxed only where that promised a gain, this state lies 0.1 meV per magnetic atom below the state whose large Yb spins are parallel. Relaxing this order promised next to no gain, so its structure is the one to which the parallel start relaxed. The list leaves out further states, from +0.2 up. The atoms that count as magnetic here are 4/5 of the Yb.", "Spin–orbit coupling takes the ground state's density of states at the Fermi level from 1.13 to 1.70 per eV per atom. So large a change may come from a sharp peak, and is then unreliable."]}}